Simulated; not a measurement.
{"formula": "PdSeO3", "space_group": "C2/m", "property": "point defect", "of": {"defect": "Pd vacancy"}, "method": {"name": "HSE06 supercell at one k-point, with the atoms held where r²SCAN+rVV10 left them after a search in PBEsol, and corrected for its size", "program": "VASP 6.6.1, with our DFT code for the band gap and the permittivities, and pydefect 0.10.1 for the correction", "known_error": "This sort of defect wasn't checked systematically, but donors' levels deeper than 0.1 eV were 0.3 eV from measured ones on average, and anion vacancies' 0.5 eV."}, "notes": ["Charges from +2 to −2 were calculated, in a supercell of 50 atoms whose images lie 9.7 Å apart. There, at one mean-value k-point, away from Γ, VASP relaxed 25 defect structures with PBEsol, and then, with r²SCAN+rVV10, the best at each charge that the defect held. A relaxation stops, often at its first step in the second functional, once it is predicted to gain under 4 meV more in the first or 8 meV in the second, and that gain is counted. One that runs out of steps may have up to 50 meV left. The size correction (after Kumagai and Oba) uses a static permittivity of 5.1 to 7.6 by axis.", "Only the nearest neighbours are listed, so longer bonds may be left out."], "caution": "Some of these results are doubtful; see the notes after them.", "structure": {"cell": {"a": 6.582, "b": 7.082, "c": 7.017, "beta": 117.35}, "sites": [["Pd", "4e", 0.25, 0.25, 0], ["Se", "4i", 0.1691, 0, 0.3556], ["O", "4i", 0.1136, 0, 0.8655], ["O", "8j", 0.2244, 0.3083, 0.7096]], "relaxed_in": "r²SCAN+rVV10", "starting_structure": "a calculated one from the Materials Project"}, "values": {"host_band_gap_eV": 2.19, "stable_charges": [0, -1, -2], "transition_levels": [{"charges": "0/-1", "above_valence_band_eV": null, "below_conduction_band_eV": null}, {"charges": "-1/-2", "above_valence_band_eV": null, "below_conduction_band_eV": null}]}, "ground_state": {"method": "r²SCAN+rVV10", "program": "our DFT code", "energy_above_hull_meV_per_atom": 7, "magnetic_order": "none"}, "notes_on_the_results": {"notes": ["VASP then ran HSE06 on four of the defect's structures and on the perfect cell, with the atoms held. Those are the states that were stable in r²SCAN or might become so, and the hybrid hasn't tested any other charge. The valence-band top is the perfect cell's highest level, moved by r²SCAN's step from its k-point to the true top, and the gap of 2.2 eV is HSE06's by our DFT code.", "A carrier is widely spread in the hybrid. In so small a cell its exchange with itself and the size correction then make its level too deep, so that isn't settled. In our tests such acceptors came out 0.15 to 0.35 eV deeper than measured.", "A charge of +1 isn't counted, since its last carriers are probably the band's own, which only so small a cell holds near the defect.", "As the Fermi level rises through the gap, the defect's charge seems to go from +1 to 0, then −1, then −2. (+1/0) isn't settled, and came out 0.05 eV above the valence-band top and 2.14 eV below the conduction-band bottom. (0/−1) isn't settled, and came out 0.30 eV above the valence-band top and 1.89 eV below the conduction-band bottom. (−1/−2) isn't settled, and came out 0.91 eV above the valence-band top and 1.28 eV below the conduction-band bottom.", "Counting from the valence-band top, the study from r²SCAN+rVV10's energies, in the same gap, has (0/−1) at 0.43 eV; (−1/−2) at 0.57 eV.", "At a charge of −2, its 4 nearest O (at first 2.01 Å away) move by up to 0.2 Å outwards. At a charge of −1, with one unpaired electron and 71% of the atoms' spin on four Pd and four O, its 4 nearest O (at first 2.01 Å away) move by up to 0.3 Å outwards. At a charge of 0, one O atom nearby moves 1.7 Å, into the empty site, and then has 1 O at 1.47 Å. At a charge of +1, with one unpaired electron and 71% of the atoms' spin on three Pd and one O, one O atom nearby moves 1.7 Å, into the empty site, and then has 1 O at 1.47 Å.", "At a charge of 0, HSE06 leaves a force of 1.2 eV/Å, net of any in the perfect cell, on an atom, so that state might gain up to some tenths of an eV by relaxing. At a charge of +1 and −1 a carrier has a wide orbital, which in so small a cell gains up to 0.18 eV too much by exchange with itself, so it may be bound that much less.", "At a charge of +2 and −2 at least one starting structure didn't settle, or rearranged the whole cell, and is left out. At a charge of 0 or above, the vacancy's holes can bond the anions around it in many ways. So further starting structures brought those anions together, or moved one towards the empty site. The most promising new structures, if any, were also relaxed in r²SCAN+rVV10, and count where it finds them clearly lower. A still lower one isn't ruled out. This method has missed carriers that trap themselves on low-spin Co in its oxides, so it may miss one on Pd here, and a level near a band edge may in truth be deeper.", "The remaining notes are on the crystal's structure and ground state.", "In our tests on compounds of Rh, Ir, Pd, Pt or Au with oxygen or a halogen, so narrow a gap in r²SCAN+rVV10 was typically 45 to 65% narrower than HSE06's, which may itself be too wide."]}, "run_times": {"this_property": ["Our DFT code, r²SCAN single point, 2 runs (10 atoms): 7 s (64 k-points) and 10 s (288 k-points) on 4 vCPUs (AMD EPYC).", "Our DFT code, r²SCAN single point with band energies (10 atoms, 144 k-points, bands at 258 k-points): 8 s on 16 vCPUs (AMD EPYC).", "Our DFT code, r²SCAN single point with band energies, 2 runs (10 atoms, 144 k-points): 7 s (bands at 22 k-points) and 11 s (bands at 4 k-points) on 4 vCPUs.", "Our DFT code, HSE06 single point with band energies (10 atoms, 128 k-points, bands at 2 k-points): 52 s on 16 vCPUs (AMD EPYC).", "Our DFT code, r²SCAN DFPT Γ-point phonons, permittivity and Born charges with their ground state (10 atoms, 288 k-points, further k-points of its own for the field's response): 3.7 min on 16 vCPUs (Intel Xeon).", "pydefect, finite-size charge corrections, 33 runs: 2 to 4 s each on 4 vCPUs, summing to 80 s.", "Its runs, timed or not, include those on the perfect crystal, and the semilocal search for the defect's structures."]}}